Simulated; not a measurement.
{"step": "CH2CH2OH* → CHCH2OH* + H*", "face": "Co(0001)", "about": "Part of a network of reactions for the thermal atomic layer deposition of Co on itself. The slab was cut from the crystal at rev-vdW-DF2's lattice (a = 2.478, c = 4.003 Å), and is 6.0 Å thick, with its lowest 50% of atoms held. It's a magnet in rev-vdW-DF2, with up to 1.7 μB on an atom, and the learned potentials that proposed its structures take no spin. In rev-vdW-DF2's tests of this slab with Cl, CO and an adatom, a finer k-mesh than the energies' moved an energy of adsorption by up to 0.02 eV (1.2%), a wider cell (where the site was the same) by 0.01 eV (0.7%), and more held layers by 0.02 eV (0.9%), where the percentages are of those energies' mean size. r²SCAN+rVV10 makes the clean slab a stronger magnet than rev-vdW-DF2 does (1.80 μB an atom against 1.67), and can stand apart on it: counted from CH₄ and H₂, it puts a C atom 0.67 eV higher, against at most 0.13 on the pure metals without spin.", "method": "Plane-wave PAW DFT in our DFT code. rev-vdW-DF2 made the structures and vibrations, from starts that learned potentials proposed, and r²SCAN+rVV10, optB88-vdW and RPBE are single points on those structures. optB88-vdW is close kin to rev-vdW-DF2, so their agreement shows little, and RPBE has no dispersion, so it binds large fragments too weakly. A star marks what is adsorbed. Each fragment is alone in its cell on a clean face, where a film that grows is crowded and rough. Energies are electronic, with no zero-point energy unless they say so. The slab is Co64, with its lowest 32 atoms held, in a cell of 0.85 nm² by 22.5 Å, with a dipole correction. Its k-mesh is 2×2 shifted for structures and 3×3 shifted for energies, which are extrapolated from a Gaussian smearing of 0.2 eV. Each energy had a search for lower electronic states. rev-vdW-DF2's also tested for a magnet, and the other methods have spin only where it found one. Wavenumbers are with the slab held still, so by the reduced mass the stretch of a bond to one of its atoms is too low, by up to about half where that atom is much the lighter. Reactants and products are each at their lowest found, and apart, from runs that aren't among those timed here. Atoms count as bonded within 1.22 times the sum of their covalent radii plus 0.1 Å, and hollows of different stacking aren't told apart.", "search": "The learned potential PET-MAD began 18 scans and 40 guesses with the bonds half made, and refined the lowest, which it also tried at 24 other places. Another learned potential climbed from 32 copies of the lowest tops. DFT tried 3 of the lowest paths, and a lower one may exist. Moves between sites and conformers are taken to be faster than the step. One calculator jumped between all these structures, which is the likely cause of any warning on its trajectory's energy.", "known_errors": ["Against 15 barriers of small molecules on Ru, Rh, Ir and NiAl, derived from measurements (three are those of functionals that match molecular beams, one of them RPBE), the mean absolute error was 0.41 eV (46% of the mean size) in rev-vdW-DF2, 0.50 (55%) in r²SCAN+rVV10, 0.35 (39%) in optB88-vdW and 0.16 (18%) in RPBE. On average rev-vdW-DF2 put the 7 from the gas 0.56 eV (77%) too low, the 5 splittings on the surface 0.29 eV (31%) too low and the 3 recombinations 0.28 eV (22%) too high. In rev-vdW-DF2, 29 differences between them of over 0.2 eV (0.87 on average) were 58% off, and 86% had the right sign. So rev-vdW-DF2 missed our pass mark (0.2 eV and 25%, with differences under 50% off and 85% right in sign). RPBE met it. Trends between faces are barely tested. No measured case had a halogen, a precursor or a large ligand, or was on Mo or a silicide.", "A random 162 steps were searched again on PET-MAD alone, about three times as hard and from another seed. In rev-vdW-DF2 its top was over 0.1 eV lower (about 14% of a typical barrier) in 24, and that much higher in 11. Only 10 of the lower ones were converged saddles that lead to the products, and those were at most 0.5 eV lower.", "As a test of the program alone, VASP made r²SCAN+rVV10 single points on the same structures for 1099 steps of smaller fragments without spin. Its barriers differed from our DFT code's by a mean 0.004 eV (0.6% of their mean size), and by at most 0.03."], "outcome": "The top is a saddle that was converged on DFT's forces, with a negative curvature along its mode. DFT relaxations from its two sides gave the structures before and after it. Those could stop at 0.05 eV/Å, so either may be a shelf and no true minimum.", "top_above_the_reactants_eV": {"rev-vdW-DF2": 0.41, "r²SCAN+rVV10": 0.59, "optB88-vdW": 0.49, "RPBE": 0.54, "range": "0.18 eV, 35% of their mean size (0.18 eV without RPBE)"}, "reaction_energy_eV": {"rev-vdW-DF2": -0.2, "r²SCAN+rVV10": -0.08, "optB88-vdW": -0.12, "RPBE": -0.05, "range": "0.15 eV, 133% of their mean size (0.12 eV without RPBE)", "signs": "agree"}, "rates": {"about": "By transition-state theory, at kT/h over the highest in free energy of the top and the two sides, with no tunnelling, diffusion or count of equivalent paths. Where two fragments meet, a constant is per site, and is to be multiplied by both coverages. The adsorbate's atoms vibrate harmonically on a rigid slab, with imaginary modes and those under 50 cm⁻¹ raised to that, which understates the entropy of what is loosely bound.", "°C": [200, 300, 400], "forward": {"rev-vdW-DF2_zero_point_change_to_the_top_eV": -0.15, "rev-vdW-DF2_prefactor_over_the_top_at_300_°C_per_s": "7.7e+12", "log10_rate_constant_per_s": {"rev-vdW-DF2": [10.0, 10.6, 11.0], "r²SCAN+rVV10": [8.2, 9.1, 9.7], "optB88-vdW": [9.2, 9.9, 10.4], "RPBE": [8.6, 9.4, 10.0], "range": [1.8, 1.5, 1.3], "range_without_RPBE": [1.8, 1.5, 1.3]}}, "backward": {"rev-vdW-DF2_zero_point_change_to_the_top_eV": -0.01, "rev-vdW-DF2_prefactor_over_the_top_at_300_°C_per_s": "1.2e+13", "log10_rate_constant_per_s": {"rev-vdW-DF2": [6.6, 7.8, 8.6], "r²SCAN+rVV10": [5.9, 7.2, 8.1], "optB88-vdW": [6.6, 7.8, 8.6], "RPBE": [6.7, 7.9, 8.7], "range": [0.8, 0.7, 0.6], "range_without_RPBE": [0.7, 0.6, 0.5]}}}, "in_rev-vdW-DF2": {"apart": {"CH2CH2OH*": "C to 2 Co; O to 1 Co", "CHCH2OH*": "C to 3 Co; H to 1 Co; O to 1 Co", "H*": "H to 3 Co"}, "along_the_path": {"before": {"eV_against_the_top_on_the_structures_mesh": -0.41, "parting_C1–H2_Å": 1.14, "bonded": "C to 2 Co; O to 1 Co"}, "top": {"eV_against_the_top_on_the_structures_mesh": 0.0, "parting_C1–H2_Å": 1.62, "bonded": "C to 3 Co; H to 1 Co; O to 1 Co"}, "after": {"eV_against_the_top_on_the_structures_mesh": -0.53, "parting_C1–H2_Å": 2.61, "bonded": "C to 3 Co; H to 3 Co; O to 1 Co"}}, "at_the_top": {"bonds_to_the_slab_Å": {"C1–Co(s)": [1.95, 2.01, 2.26], "H2–Co(s)": [1.53], "O7–Co(s)": [2.18]}, "own_bonds_Å": {"C1–H3": 1.13, "C1–C4": 1.52, "C4–H5": 1.1, "C4–H6": 1.1, "C4–O7": 1.45, "O7–H8": 0.98}, "bader_charge_e": -0.45, "bader_charges_e": {"C1": -0.39, "H2": -0.09, "H3": -0.0, "C4": 0.46, "H5": 0.02, "H6": 0.05, "O7": -1.06, "H8": 0.55}, "work_function_eV": {"clean": 5.21, "with_it": 4.28}, "d_band_centre_of_the_bonded_atoms_when_clean_eV": -1.39, "moment_of_the_cell_μB": {"clean": 106.89, "with_it": 105.46}, "largest_move_of_a_slab_atom_Å": 0.08, "wavenumbers_cm-1": "861i 98 103 157 209 273 390 431 441 589 853 877 927 976 1131 1181 1296 1314 1416 1790 2655 2913 2977 3554", "structure_Å": "C1 0.00 0.00 1.51; H2 -1.62 0.01 1.45; H3 0.02 -1.03 1.97; C4 0.25 0.97 2.65; H5 -0.42 0.78 3.51; H6 1.29 0.89 3.00; O7 0.07 2.36 2.24; H8 -0.87 2.60 2.39; Co(s) -1.20 0.44 0.04; Co(s) 0.10 -1.70 0.03; Co(s) 1.29 0.43 0.03; Co(s) 0.09 2.63 0.08"}}, "run_times": ["a search for a fragment's poses with the learned potential PET-MAD (72 atoms): 493 s on 16 vCPUs (AMD EPYC).", "a search for a step's saddles with the learned potential PET-MAD (72 atoms): 665 s on 16 vCPUs (Intel Xeon).", "rev-vdW-DF2 search for a saddle and its ends in our DFT code, with the learned potential PET-MAD choosing the steps, 2 runs (72 atoms): 980 to 1,077 s each on 16 vCPUs (AMD EPYC, Intel Xeon).", "rev-vdW-DF2 relaxation of a slab in our DFT code (64 atoms): 82 s on 16 vCPUs (Intel Xeon).", "rev-vdW-DF2 single point on a slab in our DFT code, with a search for lower electronic states, 3 runs (64 to 72 atoms): 138 to 380 s each on 16 vCPUs (Intel Xeon).", "r²SCAN+rVV10 single point on a slab in our DFT code, with a search for lower electronic states, 2 runs (64 to 72 atoms): 241 to 281 s each on 16 vCPUs (AMD EPYC).", "optB88-vdW single point on a slab in our DFT code, with a search for lower electronic states, 2 runs (64 to 72 atoms): 191 to 277 s each on 16 vCPUs (AMD EPYC, Intel Xeon).", "RPBE single point on a slab in our DFT code, with a search for lower electronic states, 2 runs (64 to 72 atoms): 123 to 124 s each on 16 vCPUs (AMD EPYC).", "searches for saddles and their ends with a learned potential, and not DFT (72 atoms): 21 s on one shared H100.", "rev-vdW-DF2 force constants of an adsorbate by finite differences in our DFT code, 2 runs (72 atoms): 542 to 1,222 s each on 16 vCPUs (AMD EPYC, Intel Xeon)."]}